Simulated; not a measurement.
{"formula": "Mg4VPt5", "space_group": "P4/mmm", "property": "relaxed structure and formation energy", "method": {"name": "r²SCAN", "program": "our DFT code", "known_error": "On magnetic metals in our tests, it missed measured formation enthalpies by 0.08 eV per atom and volumes by 2% on average. Its competing phases and elements may have used any of our builds. Put on one zero, their energies agreed within 0.13 meV per atom in nine of ten, but about one magnetic run in fifty ended in another state."}, "notes": ["A learned potential took the relaxation's first steps, and DFT finished it. No distortion of lower symmetry was looked for, except any that an order of spins or orbitals brings, so the crystal may be unstable against one.", "The values with spin–orbit coupling rest on a further run, with no atom moved and the spins started along c. All the others leave it out. In our tests on six compounds, our DFT code and VASP differed by 0.01 eV per atom on average in the coupling's effect on the formation energy.", "The hull is built from a list of measured and predicted phases of these elements, in the same method. Most of those were relaxed by a learned potential and then loosely by DFT, which in a few left the potential's cell as it was.", "In our tests the cohesive energies of 22 transition metals missed by 0.4 eV per atom on average, and a compound carries its elements' errors in proportion.", "The states at the Fermi level are averaged over about 0.1 eV.", "A label such as Mg1 counts that element's sites, in the structure's order.", "The formation energy is relative to hcp Mg, bcc V and fcc Pt.", "Our list of phases has no other structure of this formula, so none was compared.", "r²SCAN can give a metal moments that are too large, or that the real one lacks, and can choose the wrong order."], "structure": {"cell": {"a": 2.913, "c": 18.019}, "sites": [["Mg", "2g", 0, 0, 0.2011], ["Mg", "2g", 0, 0, 0.4003], ["V", "1a", 0, 0, 0], ["Pt", "1d", 0.5, 0.5, 0.5], ["Pt", "2h", 0.5, 0.5, 0.0969], ["Pt", "2h", 0.5, 0.5, 0.3005]], "relaxed_in": "r²SCAN", "before_relaxation": {"source": "a calculated one from the Alexandria database", "space_group": "P4/mmm", "cell": {"a": 2.915, "c": 18.344}, "sites": [["Mg", "2g", 0, 0, 0.2002], ["Mg", "2g", 0, 0, 0.4], ["V", "1a", 0, 0, 0], ["Pt", "1d", 0.5, 0.5, 0.5], ["Pt", "2h", 0.5, 0.5, 0.0949], ["Pt", "2h", 0.5, 0.5, 0.3]]}}, "values": {"formation_energy_eV_per_atom": -0.834, "energy_above_hull_meV_per_atom": 31, "cohesive_energy_eV_per_atom": 4.83, "band_gap_eV": 0.0, "states_at_fermi_level_per_eV_per_atom": 0.34, "unenhanced_sommerfeld_coefficient_mJ_per_K2_per_mol_of_atoms": 0.79, "density_g_per_cm3": 12.2, "volume_Å3_per_atom": 15.29, "magnetic_order": "antiferromagnetic", "kind_of_order_is_decided_in_this_method": true, "net_moment_μB_per_formula_unit": 0.0, "formation_energy_with_spin_orbit_eV_per_atom": -0.803, "band_gap_with_spin_orbit_eV": 0.0, "states_at_fermi_level_with_spin_orbit_per_eV_per_atom": 0.34, "dimensions_of_bonding": 3, "is_polar": false, "nearest_neighbours_Å": {"V–Pt": 2.7, "Mg–Pt": 2.73}, "neighbours": {"Mg1": "8 Pt (4 at 2.73 and 4 at 2.79 Å) and 4 Mg at 2.91 Å [cuboctahedron]", "Mg2": "8 Pt (4 at 2.73 and 4 at 2.74 Å) and 4 Mg at 2.91 Å [cuboctahedron]", "V": "8 Pt at 2.70 Å and 4 V at 2.91 Å [cuboctahedron]", "Pt1": "8 Mg at 2.73 Å and 4 Pt at 2.91 Å [cuboctahedron]", "Pt2": "4 V at 2.70 Å, 4 Mg at 2.79 Å and 4 Pt at 2.91 Å [cuboctahedron]", "Pt3": "8 Mg (4 at 2.73 and 4 at 2.74 Å) and 4 Pt at 2.91 Å [cuboctahedron]"}, "shortest_distances_of_other_pairs_Å": {"Mg–V": 3.62}, "lowest_mixture_of_other_formulas": [{"formula": "MgPt", "space_group": "P4/mmm", "share_of_atoms": 0.8, "formation_energy_eV_per_atom": -0.912, "structure_is_by_analogy": true}, {"formula": "VPt", "space_group": "Pmma", "share_of_atoms": 0.2, "formation_energy_eV_per_atom": -0.678, "structure_is_from": "the Materials Project"}], "energy_above_that_mixture_meV_per_atom": 31}, "run_times": {"relaxation_and_ground_state": ["The learned potential PET-OMat, first guess at the structure, which DFT may not use (10 atoms): 9 s on 4 vCPUs (AMD EPYC).", "Our DFT code, r²SCAN single point, 6 runs (10 atoms): from 10 s (392 k-points, light settings) to 30 s (576 k-points, spin-polarised) on 4 vCPUs (AMD EPYC), summing to 1.8 min.", "Our DFT code, r²SCAN single point, 10 runs (spin-polarised): from 13 s (20 atoms, 196 k-points, light settings) to 68 s (40 atoms, 128 k-points, light settings) on 16 vCPUs (AMD EPYC), summing to 5.3 min.", "Our DFT code, r²SCAN relaxation, 2 runs (spin-polarised): 14 s (10 atoms, 242 k-points, 6 steps) and 37 s (20 atoms, 160 k-points, 5 steps) on 16 vCPUs (AMD EPYC).", "Our DFT code, r²SCAN single point with band energies (20 atoms, 308 k-points, bands at 170 k-points, spin-polarised): 65 s on 16 vCPUs (AMD EPYC).", "Our DFT code, r²SCAN single point with density of states (20 atoms, 72 k-points, 576-point k-mesh for the density of states, spin-polarised): 37 s on 16 vCPUs (AMD EPYC).", "Our DFT code, r²SCAN+SOC single point with density of states (20 atoms, 72 k-points, 576-point k-mesh for the density of states): 1.8 min on 16 vCPUs (AMD EPYC).", "Together these used 2.7 vCPU-hours."]}}